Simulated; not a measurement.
{"formula": "Cd3BeS4", "space_group": "P-43m", "property": "elastic stiffness", "method": {"name": "r²SCAN, from the stresses under strains of about 1% with the atoms relaxed, at 0 K", "program": "dft", "known_error": "In our tests of r²SCAN on semiconductors and insulators without moments, the bulk modulus was typically 6% from the measured one (167 crystals), and the shear modulus 4%, mostly too high (57)."}, "notes": ["The constants are the independent ones, in Voigt's notation.", "The first three moduli are a polycrystal's, as Hill's means of Reuss's and Voigt's bounds, and they give the sound speeds and the Debye temperature. The hydrostatic bulk modulus is a single crystal's, in the limit of zero pressure. The minimum conductivity is Cahill's estimate of what vibrations alone would carry in the same solid fully disordered, at high temperature, and isn't the crystal's.", "An elastically stable crystal can still have unstable vibrations.", "The remaining notes are on the crystal's structure and ground state.", "The gap in r²SCAN is typically 20 to 30% too narrow, by our tests."], "structure": {"cell": {"a": 5.616}, "sites": [["Cd", "3c", 0, 0.5, 0.5], ["Be", "1a", 0, 0, 0], ["S", "4e", 0.2216, 0.2216, 0.2216]], "relaxed_in": "r²SCAN", "starting_structure": "a calculated one from the Alexandria database"}, "values": {"bulk_modulus_GPa": 67.9, "shear_modulus_GPa": 24.2, "young_modulus_GPa": 64.9, "poisson_ratio": 0.34, "elastically_stable": true, "elastic_constants_GPa": {"C11": 88.3, "C12": 57.7, "C44": 32.9}, "density_g_per_cm3": 4.45, "hydrostatic_bulk_modulus_GPa": 67.9, "bulk_modulus_bounds_GPa": [67.9, 67.9], "shear_modulus_bounds_GPa": [22.5, 25.9], "universal_anisotropy_index": 0.74, "bulk_over_shear_modulus": 2.81, "young_moduli_along_x_y_z_GPa": [42.7, 42.7, 42.7], "linear_compressibilities_along_x_y_z_per_TPa": [4.91, 4.91, 4.91], "longitudinal_sound_speed_km_per_s": 4.74, "transverse_sound_speed_km_per_s": 2.33, "mean_sound_speed_km_per_s": 2.62, "debye_temperature_K": 278, "minimum_lattice_thermal_conductivity_W_per_m_K": 0.66}, "ground_state": {"method": "r²SCAN", "program": "dft", "energy_above_hull_meV_per_atom": 51, "magnetic_order": "none"}, "run_times": {"this_property": ["r²SCAN relaxation in a fixed cell for the elastic constants, 3 runs (8 atoms, 5×5×5 k-mesh): from 8 s (1 step) to 25 s (4 steps) on 4 vCPUs (AMD EPYC), summing to 56 s."]}}